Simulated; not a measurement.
{"step": "CHCHC* → C2H2* + C*", "face": "θ-CuAl₂(001)", "about": "Part of a network of reactions for the thermal atomic layer deposition of CuAl2 on itself. The slab was cut from the crystal at rev-vdW-DF2's lattice (a = 6.044, c = 4.870 Å), and is 7.1 Å thick, with its lowest 55% of atoms held and Al outermost. In rev-vdW-DF2 it had the lowest surface energy of 29 endings of 9 low-index faces that aren't polar, each in its smallest cell, at chemical potentials midway between those of the film's equilibria with its two neighbouring solids. In rev-vdW-DF2's tests of this slab with Cl, CO and an adatom, a finer k-mesh than the energies' moved an energy of adsorption by up to 0.07 eV (5.8%), a wider cell (where the site was the same) by 0.02 eV (1.8%), and more held layers by 0.10 eV (8.0%), where the percentages are of those energies' mean size. The film is taken to be this form of the crystal, though it may grow in another, or be amorphous.", "method": "Plane-wave PAW DFT in our DFT code. rev-vdW-DF2 made the structures and vibrations, from starts that learned potentials proposed, and r²SCAN+rVV10, optB88-vdW and RPBE are single points on those structures. optB88-vdW is close kin to rev-vdW-DF2, so their agreement shows little, and RPBE has no dispersion, so it binds large fragments too weakly. A star marks what is adsorbed. Each fragment is alone in its cell on a clean face, where a film that grows is crowded and rough. Energies are electronic, with no zero-point energy unless they say so. The slab is Al64Cu24, with its lowest 48 atoms held, in a cell of 1.46 nm² by 22.5 Å, with a dipole correction. Its k-mesh is 3×3 for structures and 3×3 for energies, which are extrapolated from a Gaussian smearing of 0.2 eV. Each energy had a search for lower electronic states. rev-vdW-DF2's also tested for a magnet, and the other methods have spin only where it found one. Wavenumbers are with the slab held still, so by the reduced mass the stretch of a bond to one of its atoms is too low, by up to about half where that atom is much the lighter. Reactants and products are each at their lowest found, and apart, from runs that aren't among those timed here. Atoms count as bonded within 1.22 times the sum of their covalent radii plus 0.1 Å, and hollows of different stacking aren't told apart.", "search": "The learned potential PET-MAD began 18 scans and 40 guesses with the bonds half made, and refined the lowest, which it also tried at 24 other places. Another learned potential climbed from 32 copies of the lowest tops. DFT tried 2 of the lowest paths, and a lower one may exist. Moves between sites and conformers are taken to be faster than the step. One calculator jumped between all these structures, which is the likely cause of any warning on its trajectory's energy.", "known_errors": ["Against 15 barriers of small molecules on Ru, Rh, Ir and NiAl, derived from measurements (three are those of functionals that match molecular beams, one of them RPBE), the mean absolute error was 0.41 eV (46% of the mean size) in rev-vdW-DF2, 0.50 (55%) in r²SCAN+rVV10, 0.35 (39%) in optB88-vdW and 0.16 (18%) in RPBE. On average rev-vdW-DF2 put the 7 from the gas 0.56 eV (77%) too low, the 5 splittings on the surface 0.29 eV (31%) too low and the 3 recombinations 0.28 eV (22%) too high. In rev-vdW-DF2, 29 differences between them of over 0.2 eV (0.87 on average) were 58% off, and 86% had the right sign. So rev-vdW-DF2 missed our pass mark (0.2 eV and 25%, with differences under 50% off and 85% right in sign). RPBE met it. Trends between faces are barely tested. No measured case had a halogen, a precursor or a large ligand, or was on Mo or a silicide.", "A random 162 steps were searched again on PET-MAD alone, about three times as hard and from another seed. In rev-vdW-DF2 its top was over 0.1 eV lower (about 14% of a typical barrier) in 24, and that much higher in 11. Only 10 of the lower ones were converged saddles that lead to the products, and those were at most 0.5 eV lower.", "As a test of the program alone, VASP made r²SCAN+rVV10 single points on the same structures for 1099 steps of smaller fragments without spin. Its barriers differed from our DFT code's by a mean 0.004 eV (0.6% of their mean size), and by at most 0.03."], "outcome": "The top is a saddle that was converged on DFT's forces, with a negative curvature along its mode. DFT relaxations from its two sides gave the structures before and after it. Those could stop at 0.05 eV/Å, so either may be a shelf and no true minimum.", "top_above_the_reactants_eV": {"rev-vdW-DF2": 1.13, "r²SCAN+rVV10": 1.04, "optB88-vdW": 1.17, "RPBE": 1.24, "range": "0.20 eV, 17% of their mean size (0.13 eV without RPBE)"}, "reaction_energy_eV": {"rev-vdW-DF2": 0.53, "r²SCAN+rVV10": 0.41, "optB88-vdW": 0.52, "RPBE": 0.52, "range": "0.12 eV, 24% of their mean size (0.12 eV without RPBE)", "signs": "agree"}, "rates": {"about": "By transition-state theory, at kT/h over the highest in free energy of the top and the two sides, with no tunnelling, diffusion or count of equivalent paths. Where two fragments meet, a constant is per site, and is to be multiplied by both coverages. The adsorbate's atoms vibrate harmonically on a rigid slab, with imaginary modes and those under 50 cm⁻¹ raised to that, which understates the entropy of what is loosely bound.", "°C": [200, 300, 400], "forward": {"rev-vdW-DF2_zero_point_change_to_the_top_eV": -0.08, "rev-vdW-DF2_prefactor_over_the_top_at_300_°C_per_s": "2.9e+12", "log10_rate_constant_per_s": {"rev-vdW-DF2": [1.2, 3.2, 4.6], "r²SCAN+rVV10": [2.2, 4.0, 5.3], "optB88-vdW": [0.8, 2.8, 4.3], "RPBE": [0.0, 2.2, 3.8], "range": [2.2, 1.8, 1.5], "range_without_RPBE": [1.4, 1.2, 1.0]}}, "backward": {"rev-vdW-DF2_zero_point_change_to_the_top_eV": -0.01, "rev-vdW-DF2_prefactor_over_the_top_at_300_°C_per_s": "3.3e+12", "log10_rate_constant_per_s": {"rev-vdW-DF2": [6.1, 7.3, 8.1], "r²SCAN+rVV10": [6.0, 7.1, 7.9], "optB88-vdW": [5.6, 6.9, 7.7], "RPBE": [4.9, 6.2, 7.2], "range": [1.2, 1.1, 0.9], "range_without_RPBE": [0.5, 0.4, 0.4]}}}, "in_rev-vdW-DF2": {"apart": {"CHCHC*": "C to 3 Al; C to 1 Al", "C2H2*": "C to 2 Al (×2)", "C*": "C to 4 Al and 1 Cu"}, "along_the_path": {"before": {"eV_against_the_top_on_the_structures_mesh": -0.93, "parting_C1–C2_Å": 1.4, "bonded": "C to 2 Al and 1 Cu; C to 2 Al"}, "top": {"eV_against_the_top_on_the_structures_mesh": 0.0, "parting_C1–C2_Å": 2.19, "bonded": "C to 4 Al and 1 Cu; C to 2 Al (×2)"}, "after": {"eV_against_the_top_on_the_structures_mesh": -0.34, "parting_C1–C2_Å": 3.19, "bonded": "C to 4 Al and 1 Cu; C to 2 Al (×2)"}}, "at_the_top": {"bonds_to_the_slab_Å": {"C1–Cu(s)": [1.98], "C1–Al(s)": [2.05, 2.06, 2.14, 2.38], "C2–Al(s)": [1.97, 2.46], "C4–Al(s)": [2.0, 2.03]}, "own_bonds_Å": {"C2–H3": 1.1, "C2–C4": 1.45, "C4–H5": 1.1}, "bader_charge_e": -3.93, "bader_charges_e": {"C1": -2.14, "C2": -0.62, "H3": 0.04, "C4": -1.22, "H5": 0.01}, "work_function_eV": {"clean": 4.06, "with_it": 4.0}, "d_band_centre_of_the_bonded_atoms_when_clean_eV": -3.8, "largest_move_of_a_slab_atom_Å": 0.55, "wavenumbers_cm-1": "134i 287 357 437 440 458 511 532 710 861 992 1089 1181 2932 3010", "structure_Å": "C1 0.00 0.00 0.80; C2 1.73 0.89 1.79; H3 1.34 0.87 2.82; C4 2.93 0.15 1.48; H5 3.39 -0.46 2.28; Cu(s) 0.18 0.13 -1.17; Al(s) 1.07 2.07 0.36; Al(s) 1.79 -1.07 0.32; Al(s) -1.68 1.08 0.35; Al(s) -0.97 -1.76 0.35; Al(s) 4.06 0.95 0.05"}}, "run_times": ["a search for a fragment's poses with the learned potential PET-MAD (93 atoms): 904 s on 16 vCPUs (AMD EPYC).", "a search for a step's saddles with the learned potential PET-MAD (93 atoms): 656 s on 16 vCPUs (AMD EPYC).", "rev-vdW-DF2 search for a saddle and its ends in our DFT code, with the learned potential PET-MAD choosing the steps (93 atoms): 848 s on 16 vCPUs (AMD EPYC).", "rev-vdW-DF2 relaxation of a slab in our DFT code (88 atoms): 45 s on 16 vCPUs (AMD EPYC).", "rev-vdW-DF2 single point on a slab in our DFT code, with a search for lower electronic states, 3 runs (88 to 93 atoms): 23 to 277 s each on 16 vCPUs (AMD EPYC).", "r²SCAN+rVV10 single point on a slab in our DFT code, with a search for lower electronic states, 2 runs (88 to 93 atoms): 96 to 142 s each on 16 vCPUs (AMD EPYC).", "optB88-vdW single point on a slab in our DFT code, with a search for lower electronic states, 2 runs (88 to 93 atoms): 29 to 79 s each on 16 vCPUs (AMD EPYC).", "RPBE single point on a slab in our DFT code, with a search for lower electronic states, 2 runs (88 to 93 atoms): 28 to 39 s each on 16 vCPUs (AMD EPYC).", "searches for saddles and their ends with a learned potential, and not DFT (93 atoms): 24 s on one shared H100.", "rev-vdW-DF2 force constants of an adsorbate by finite differences in our DFT code (93 atoms): 766 s on 16 vCPUs (AMD EPYC)."]}